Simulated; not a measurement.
{"formula": "Li4SeO5", "space_group": "C2/c", "property": "electric field gradients and quadrupole couplings", "method": {"name": "r²SCAN", "program": "dft", "known_error": "In our tests on 74 crystals, 83 quadrupole couplings of various elements lay typically 10% from the measured ones, and within 25% four times in five, though small ones can be far off."}, "notes": ["The gradients are for atoms at rest. Vzz is the tensor's principal value of largest size. A coupling is the size of eQVzz/h, for the isotope's tabulated quadrupole moment Q (Stone, IAEA, INDC(NDS)-0833, 2021). A site's number counts its element's sites in the structure's order.", "The remaining notes are on the crystal's structure and ground state.", "The gap in r²SCAN is typically 20 to 30% too narrow, by our tests."], "caution": "The crystal's structure or ground state is in some doubt; see the notes after the results.", "values": {"sites": {"Li1": {"Vzz_1e21_V_per_m2": -0.086, "asymmetry": 0.44, "Vzz_axis": "at 15° to its shortest bond (to O)", "isotope": "7Li", "quadrupole_coupling_size_MHz": 0.083, "highest_NQR_line_MHz": 0.043}, "Li2": {"Vzz_1e21_V_per_m2": -0.075, "asymmetry": 0.42, "Vzz_axis": "at 47° to its shortest bond (to O)", "isotope": "7Li", "quadrupole_coupling_size_MHz": 0.073, "highest_NQR_line_MHz": 0.037}, "Se": {"Vzz_1e21_V_per_m2": -2.69, "asymmetry": 0.37}, "O1": {"Vzz_1e21_V_per_m2": 17.0, "asymmetry": 0.38, "isotope": "17O", "quadrupole_coupling_size_MHz": 10.5, "highest_NQR_line_MHz": 3.07}, "O2": {"Vzz_1e21_V_per_m2": 16.9, "asymmetry": 0.43, "isotope": "17O", "quadrupole_coupling_size_MHz": 10.4, "highest_NQR_line_MHz": 3.03}, "O3": {"Vzz_1e21_V_per_m2": 15.3, "asymmetry": 0.03, "isotope": "17O", "quadrupole_coupling_size_MHz": 9.45, "highest_NQR_line_MHz": 2.83}}}, "structure": {"cell": {"a": 8.692, "b": 5.725, "c": 7.797, "beta": 98.22}, "sites": [["Li", "8f", 0.1063, 0.1717, 0.4432], ["Li", "8f", 0.1984, 0.3354, 0.1464], ["Se", "4e", 0, 0.6714, 0.25], ["O", "4e", 0, 0.3711, 0.25], ["O", "8f", 0.0889, 0.1785, 0.9265], ["O", "8f", 0.178, 0.3288, 0.6596]], "relaxed_in": "r²SCAN", "starting_structure": "a calculated one from the Materials Project"}, "ground_state": {"method": "r²SCAN", "program": "dft", "energy_above_hull_meV_per_atom": 0, "magnetic_order": "none"}, "notes_on_the_results": {"notes": ["The remaining notes are on the crystal's structure and ground state.", "Learned potentials relaxed some other structures of this formula and put them higher, and DFT didn't calculate them, so one may still be lower."]}, "run_times": {"this_property": ["r²SCAN single point with electric field gradients (20 atoms, 196 k-points): 5 s on 16 vCPUs (AMD EPYC)."]}}